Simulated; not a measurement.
{"formula": "Ti2Ni2Cu", "space_group": "P4/mbm", "property": "orbital make-up of the electronic states", "method": {"name": "r²SCAN, with Löwdin's projections of the states", "program": "our DFT code", "known_error": "In our tests on 61 crystals, our DFT code and VASP agreed within 0.05 eV on a centre and 1 point on a share nine times in ten, but another choice of orbitals often changes a share by 10 to 60% of itself, and typically moves a centre by 0.1 eV, or by 0.3 for an early metal's d and 0.7 for a metal's p."}, "notes": ["Our DFT code projects the states on free atoms' orbitals, made orthogonal by Löwdin's method, and our own script averages over energy, so counts and shares are approximate.", "A shell's centre is the mean energy of the middle 80% of its filled states, over all its element's atoms, and its marks are the means around their 10% and 90% points. Its count includes its share of the bonds, so a formally empty shell has one too.", "Energies are from the Fermi level, and states are counted down to −12 eV, or −17 for Ti 3d. A shell may have gaps between its marks, so its centre is a mean and needn't be a level. Weight in a distant band can pull a mark far out, and the centre too.", "Densities of states are of both spins, and are converged to about 5%, except beside narrow peaks and in dips. Those at the Fermi level are averaged over about 0.1 eV, so beside a steep edge they take in its tail.", "The rest of the states lies in shells that aren't named, such as most elements' outer s, or in no orbital, as between the atoms. Most metals' empty p shells aren't projected on, so their neighbours' counts and shares take in part of that weight."], "values": {"filled_shells": {"Ti 3d": {"electrons_per_atom": 3.0, "centre_eV": -2.27, "lower_mark_eV": -4.3, "upper_mark_eV": -0.3}, "Ni 3d": {"electrons_per_atom": 8.8, "centre_eV": -2.63, "lower_mark_eV": -3.9, "upper_mark_eV": -1.4}, "Cu 3d": {"electrons_per_atom": 9.7, "centre_eV": -3.07, "lower_mark_eV": -4.0, "upper_mark_eV": -2.0}}, "states_at_the_fermi_level_per_eV_per_atom": 0.8, "mean_states_per_eV_per_atom_in_ranges_from_the_fermi_level": {"−1.5 to 0 eV": 0.7, "−0.3 to 0 eV": 0.66, "0 to 0.3 eV": 0.9, "0 to 1.5 eV": 0.87}, "shares_at_the_fermi_level_percent": {"Ti 3d": 60, "Ni 3d": 18, "Cu 3d": 5, "the rest": 18}, "states_at_the_fermi_level_per_eV_per_atom_of_its_element": {"Ti 3d": 1.2, "Ni 3d": 0.35, "Cu 3d": 0.21}}, "structure": {"cell": {"a": 6.677, "c": 2.975}, "sites": [["Ti", "4g", 0.1717, 0.6717, 0], ["Ni", "4h", 0.3706, 0.8706, 0.5], ["Cu", "2b", 0, 0, 0.5]], "relaxed_in": "r²SCAN", "starting_structure": "a calculated one from the Alexandria database"}, "ground_state": {"method": "r²SCAN", "program": "our DFT code", "energy_above_hull_meV_per_atom": 61, "magnetic_order": "none"}, "repeats": [{"of": "the analysis of the shells", "report": ["Our own script projected VASP's r²SCAN states of our DFT code's structure on free atoms' orbitals, made orthogonal by Löwdin's method, so counts and shares are approximate.", "Filled states per atom, of the shells that this analysis covers, with their centre, and in brackets their mean energies around the 10% and the 90% mark: Ti 3d, 3.0 electrons at −2.27 eV (−4.35 to −0.32); Ni 3d, 8.8 electrons at −2.63 eV (−3.90 to −1.43); Cu 3d, 9.7 electrons at −3.09 eV (−3.98 to −2.04).", "Energies are from the Fermi level, and states are counted down to −12 eV, or −17 for Ti 3d. A shell may have gaps between its marks, and a little weight in a distant band can pull either one far out."]}, {"of": "the analysis of the Fermi level", "report": ["Our own script projected VASP's r²SCAN states of our DFT code's structure on free atoms' orbitals, made orthogonal by Löwdin's method, so counts and shares are approximate.", "States at the Fermi level, per eV and per atom of each element: Ti 3d 1.233, Ni 3d 0.365 and Cu 3d 0.208. So the states there are 60% Ti 3d, 18% Ni 3d, 5% Cu 3d and 18% in other orbitals.", "All the states, of both spins, per eV and atom: 0.826 at the Fermi level. Below it they average 0.653 over 0.3 eV and 0.698 over 1.5 eV, and above it 0.906 and 0.874.", "Within 1.5 eV of the Fermi level, and averaged over about 0.1 eV, that density is highest (1.45) at +0.85 eV, and stays above half of that from +0.53 to +1.03 eV. It is lowest (0.42) at +1.15 eV."]}], "notes_on_the_results": {"notes": ["Within 1.5 eV of the Fermi level the density of states, per eV and atom and averaged over about 0.1 eV, is highest (1.47) at +0.85 eV. It stays above half of that from +0.53 to +1.03 eV. Within 1.5 eV of the Fermi level it is lowest (0.42) at +1.15 eV."]}, "run_times": {"this_property": ["Our DFT code, r²SCAN single point with density of states (10 atoms, 432 k-points, 2,200-point k-mesh for the density of states): 26 s on 16 vCPUs (AMD EPYC)."]}}